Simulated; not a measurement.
{"formula": "BaAl2Sb2O7", "space_group": "R32", "property": "orbital make-up of the electronic states", "method": {"name": "r²SCAN, with Löwdin's projections of the states", "program": "our DFT code", "known_error": "In our tests on 61 crystals, our DFT code and VASP agreed within 0.05 eV on a centre and 1 point on a share nine times in ten, but another choice of orbitals often changes a share by 10 to 60% of itself, and typically moves a centre by 0.1 eV, or by 0.3 for an early metal's d and 0.7 for a metal's p."}, "notes": ["Our DFT code projects the states on free atoms' orbitals, made orthogonal by Löwdin's method, and our own script averages over energy, so counts and shares are approximate.", "A shell's centre is the mean energy of the middle 80% of its filled states, over all its element's atoms, and its marks are the means around their 10% and 90% points. Its count includes its share of the bonds, so a formally empty shell has one too.", "What a shell has below the lowest energy that is counted, as in the 2s bands of N, O and F, is left out, so its count can be short.", "Energies are from the valence-band top, and states are counted down to −12 eV, or −17 for Ba 5p and Sb 5s. A shell may have gaps between its marks, so its centre is a mean and needn't be a level. Weight in a distant band can pull a mark far out, and the centre too.", "The shares of the highest filled and the lowest empty state are means over any states that are degenerate with them. Those within 0.3 eV can differ, since a flatter band nearby can outweigh that state.", "The rest of the states lies in shells that aren't named, such as most elements' outer s, or in no orbital, as between the atoms. Most metals' empty p shells aren't projected on, so their neighbours' counts and shares take in part of that weight.", "The empty d shell of Ba is projected on for the shares, and not for the counts.", "The d shell of Ba is wide enough to take in part of the neighbours' states, so its weight in the filled states can be too high.", "These states are calculated without spin–orbit coupling, which would split Ba 5p and Sb 5p.", "The remaining notes are on the crystal's structure and ground state.", "The gap in r²SCAN is typically 20 to 30% too narrow, by our tests."], "structure": {"cell": {"a": 5.46, "c": 24.023}, "sites": [["Ba", "3a", 0, 0, 0], ["Al", "6c", 0, 0, 0.4286], ["Sb", "6c", 0, 0, 0.2205], ["O", "3b", 0, 0, 0.5], ["O", "18f", -0.0001, 0.5901, 0.0691]], "relaxed_in": "r²SCAN", "starting_structure": "a calculated one from the Materials Project"}, "values": {"filled_shells": {"Ba 5p": {"electrons_per_atom": 5.9, "centre_eV": -10.74, "lower_mark_eV": -10.8, "upper_mark_eV": -10.3}, "Al 3p": {"electrons_per_atom": 0.7, "centre_eV": -3.4, "lower_mark_eV": -5.8, "upper_mark_eV": -1.6}, "Sb 5s": {"electrons_per_atom": 1.4, "centre_eV": -5.69, "lower_mark_eV": -7.9, "upper_mark_eV": -0.2}, "Sb 5p": {"electrons_per_atom": 1.6, "centre_eV": -3.05, "lower_mark_eV": -4.6, "upper_mark_eV": -0.3}, "O 2p": {"electrons_per_atom": 5.2, "centre_eV": -2.48, "lower_mark_eV": -5.2, "upper_mark_eV": -0.8}}, "shares_within_0.3_eV_of_the_valence_band_top_percent": {"O 2p": 58, "Sb 5s": 19, "Sb 5p": 19, "Ba 5d": 2, "Al 3p": 1, "the rest": 3}, "shares_within_0.3_eV_of_the_conduction_band_bottom_percent": {"Sb 5p": 57, "O 2p": 17, "Ba 5d": 6, "Al 3p": 3, "the rest": 16}, "shares_of_the_highest_filled_state_percent": {"O 2p": 52, "Sb 5s": 25, "Sb 5p": 18, "Al 3p": 2, "the rest": 2}, "shares_of_the_lowest_empty_state_percent": {"Sb 5p": 58, "O 2p": 16, "Ba 5d": 7, "Al 3p": 3, "the rest": 16}}, "ground_state": {"method": "r²SCAN", "program": "our DFT code", "energy_above_hull_meV_per_atom": 1, "magnetic_order": "none"}, "notes_on_the_results": {"notes": ["The highest energy at which Ba 5p holds most of the states is −10.68 eV, and the next band begins 2.50 eV above that."]}, "run_times": {"this_property": ["Our DFT code, r²SCAN single point with density of states, 2 runs (12 atoms, 6×6×6 k-mesh, 12×12×12 k-mesh for the density of states): 20 to 31 s each on 16 vCPUs.", "Of these, the runs added for the analysis of the shells used 5.3 vCPU-minutes.", "Of these, the runs added for the analysis of the band edges used 8.3 vCPU-minutes."]}}